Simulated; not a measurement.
{"formula": "Pd2PtSn", "space_group": "P4/mmm", "property": "electric field gradients and quadrupole couplings", "method": {"name": "r²SCAN", "program": "our DFT code", "known_error": "These runs use's own PAW data, which differ from the ground state's."}, "notes": ["The gradients are for atoms at rest. Vzz is the tensor's principal value of largest size. A coupling is the size of eQVzz/h, for the isotope's tabulated quadrupole moment Q (Stone, IAEA, INDC(NDS)-0833, 2021).", "Spin–orbit coupling is left out, which can move the gradients at and beside Pt and Sn. In our tests it moved some heavy elements' by next to nothing, and Bi's in Bi₂Se₃ by over half.", "We haven't compared a gradient at Pt with measurement, so the known error doesn't cover it."], "caution": "Some of these results are doubtful; see the notes after them.", "structure": {"cell": {"a": 3.991, "c": 4.043}, "sites": [["Pd", "2e", 0, 0.5, 0.5], ["Pt", "1a", 0, 0, 0], ["Sn", "1c", 0.5, 0.5, 0]], "relaxed_in": "r²SCAN", "starting_structure": "a calculated one from the Alexandria database"}, "values": {"sites": {"Pd": {"Vzz_1e21_V_per_m2": -7.81, "asymmetry": 0.03, "isotope": "105Pd", "quadrupole_coupling_size_MHz": 125, "highest_NQR_line_MHz": 37.4}, "Pt": {"Vzz_1e21_V_per_m2": -19.1, "asymmetry": 0.0, "Vzz_axis": "along c"}, "Sn": {"Vzz_1e21_V_per_m2": 0.64, "asymmetry": 0.0}}}, "ground_state": {"method": "r²SCAN", "program": "our DFT code", "energy_above_hull_meV_per_atom": 0, "magnetic_order": "none"}, "notes_on_the_results": {"notes": ["By Löwdin's projections in our DFT code, Pt's d orbitals hold 9.12 electrons, and dxy + dx²−y² − (dxz + dyz)/2 − dz² is −0.06, with z along the axis of Vzz. These counts move charge from anions to cations, so they compare only between sites with like neighbours, and to about 0.03 electron. A positive imbalance makes Vzz more positive, but uneven p orbitals, which aren't counted, often outweigh it.", "The gradient at Pd and Pt is what is left of large parts that cancel. In our repeats of gradients over 0.3 × 10²¹ V/m² that passed our other checks, our DFT code's and VASP's sizes differed by over a quarter at 3 of 36 sites of Pd.", "At Pd and Sn, a coarser mesh of k-points may change the gradient by up to a quarter, or by 0.04 × 10²¹ V/m² where it is small."]}, "run_times": {"this_property": ["Our DFT code, r²SCAN single point with electric field gradients (4 atoms, 14,896 k-points): 65 s on 4 vCPUs (Intel Xeon).", "Our DFT code, r²SCAN single point with electric field gradients on a coarser k-mesh as a check (4 atoms, 6,144 k-points): 60 s on 4 vCPUs (Intel Xeon).", "Our DFT code, r²SCAN single point (4 atoms, 3,168 k-points): 20 s on 4 vCPUs (AMD EPYC).", "Together these used 9.7 vCPU-minutes."]}}